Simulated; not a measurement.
{"step": "Rh(CH2CHCH2)3* → Rh(CH2CHCH2)2(CH2CCH2)* + H*", "face": "MnP-type RhSi(011)", "about": "Part of a network of reactions for the thermal atomic layer deposition of RhSi on itself. The slab was cut from the crystal at rev-vdW-DF2's lattice (a = 5.570, b = 3.107, c = 6.393 Å), and is 7.0 Å thick, with its lowest 50% of atoms held and Si outermost. In rev-vdW-DF2 it had the lowest surface energy of 38 endings of 9 low-index faces that aren't polar, each in its smallest cell, at chemical potentials midway between those of the film's equilibria with its two neighbouring solids. In rev-vdW-DF2's tests of this slab with Cl, CO and an adatom, a finer k-mesh than the energies' moved an energy of adsorption by up to 0.02 eV (1.2%), and more held layers by 0.05 eV (3.8%), where the percentages are of those energies' mean size. The film is taken to be this form of the crystal, though it may grow in another, or be amorphous.", "method": "Plane-wave PAW DFT in our DFT code. rev-vdW-DF2 made the structures and vibrations, from starts that learned potentials proposed, and r²SCAN+rVV10, optB88-vdW and RPBE are single points on those structures. optB88-vdW is close kin to rev-vdW-DF2, so their agreement shows little, and RPBE has no dispersion, so it binds large fragments too weakly. A star marks what is adsorbed. Each fragment is alone in its cell on a clean face, where a film that grows is crowded and rough. Energies are electronic, with no zero-point energy unless they say so. The slab is Rh48Si48, with its lowest 48 atoms held, in a cell of 1.58 nm² by 27.5 Å, with a dipole correction. Its k-mesh is 2×2 shifted for structures and 2×2 shifted for energies, which are extrapolated from a Gaussian smearing of 0.2 eV. Each energy had a search for lower electronic states. rev-vdW-DF2's also tested for a magnet, and the other methods have spin only where it found one. Wavenumbers are with the slab held still, so by the reduced mass the stretch of a bond to one of its atoms is too low, by up to about half where that atom is much the lighter. Reactants and products are each at their lowest found, and apart, from runs that aren't among those timed here. For a metal complex that any cycle doses, a whole silane, H2, O2, O3 and N2O, that is only among the forms in which it lands from the gas. Free molecules and solids were relaxed in rev-vdW-DF2 too, in cells and meshes of their own, and each method has one cutoff for them and the slab. Atoms count as bonded within 1.22 times the sum of their covalent radii plus 0.1 Å, and hollows of different stacking aren't told apart.", "search": "The learned potential PET-MAD began 18 scans and 40 guesses with the bonds half made, and refined the lowest, which it also tried at 24 other places. Another learned potential climbed from 32 copies of the lowest tops. DFT tried 2 of the lowest paths, and a lower one may exist. Moves between sites and conformers are taken to be faster than the step. One calculator jumped between all these structures, which is the likely cause of any warning on its trajectory's energy.", "known_errors": ["Against 15 barriers of small molecules on Ru, Rh, Ir and NiAl, derived from measurements (three are those of functionals that match molecular beams, one of them RPBE), the mean absolute error was 0.41 eV (46% of the mean size) in rev-vdW-DF2, 0.50 (55%) in r²SCAN+rVV10, 0.35 (39%) in optB88-vdW and 0.16 (18%) in RPBE. On average rev-vdW-DF2 put the 7 from the gas 0.56 eV (77%) too low, the 5 splittings on the surface 0.29 eV (31%) too low and the 3 recombinations 0.28 eV (22%) too high. In rev-vdW-DF2, 29 differences between them of over 0.2 eV (0.87 on average) were 58% off, and 86% had the right sign. So rev-vdW-DF2 missed our pass mark (0.2 eV and 25%, with differences under 50% off and 85% right in sign). RPBE met it. Trends between faces are barely tested. No measured case had a halogen, a precursor or a large ligand, or was on Mo or a silicide.", "In all 26 whole reactions that were checked against tabulated enthalpies (of metal halides, carbonyls and RuO₄), all four methods put the way from the gaseous precursor to the film too far uphill, by a mean 1.6 to 1.9 eV a molecule (47% to 57% of the mean size). Their spread doesn't show this error, and how it's shared among the steps is unknown.", "A random 162 steps were searched again on PET-MAD alone, about three times as hard and from another seed. In rev-vdW-DF2 its top was over 0.1 eV lower (about 14% of a typical barrier) in 24, and that much higher in 11. Only 10 of the lower ones were converged saddles that lead to the products, and those were at most 0.5 eV lower.", "As a test of the program alone, VASP made r²SCAN+rVV10 single points on the same structures for 1099 steps of smaller fragments without spin. Its barriers differed from our DFT code's by a mean 0.004 eV (0.6% of their mean size), and by at most 0.03."], "outcome": "The top is a saddle that was converged on DFT's forces, with a negative curvature along its mode. DFT relaxations from its two sides gave the structures before and after it. Those could stop at 0.05 eV/Å, so either may be a shelf and no true minimum.", "top_above_the_reactants_eV": {"rev-vdW-DF2": 0.85, "r²SCAN+rVV10": 0.86, "optB88-vdW": 0.93, "RPBE": 1.13, "range": "0.28 eV, 30% of their mean size (0.08 eV without RPBE)"}, "top_above_the_free_molecule_eV": {"rev-vdW-DF2": -0.43, "r²SCAN+rVV10": -0.66, "optB88-vdW": -0.49, "RPBE": 0.94, "range": "1.60 eV, 254% of their mean size (0.23 eV without RPBE)", "signs": "differ, but only by RPBE's"}, "reaction_energy_eV": {"rev-vdW-DF2": -1.5, "r²SCAN+rVV10": -1.72, "optB88-vdW": -1.37, "RPBE": -0.41, "range": "1.31 eV, 105% of their mean size (0.35 eV without RPBE)", "signs": "agree"}, "rates": {"about": "By transition-state theory, at kT/h over the highest in free energy of the top and the two sides, with no tunnelling, diffusion or count of equivalent paths. Where two fragments meet, a constant is per site, and is to be multiplied by both coverages. The adsorbate's atoms vibrate harmonically on a rigid slab, with imaginary modes and those under 50 cm⁻¹ raised to that, which understates the entropy of what is loosely bound.", "°C": [200, 300, 400], "forward": {"rev-vdW-DF2_zero_point_change_to_the_top_eV": -0.18, "rev-vdW-DF2_prefactor_over_the_top_at_300_°C_per_s": "1.2e+13", "log10_rate_constant_per_s": {"rev-vdW-DF2": [5.9, 7.2, 8.1], "r²SCAN+rVV10": [5.8, 7.1, 8.1], "optB88-vdW": [5.0, 6.5, 7.5], "RPBE": [2.8, 4.7, 6.0], "range": [3.1, 2.5, 2.1], "range_without_RPBE": [0.9, 0.7, 0.6]}}, "backward": {"rev-vdW-DF2_zero_point_change_to_the_top_eV": -0.06, "rev-vdW-DF2_prefactor_over_the_top_at_300_°C_per_s": "1.7e+15", "log10_rate_constant_per_s": {"rev-vdW-DF2": [-9.3, -4.9, -1.8], "r²SCAN+rVV10": [-11.7, -6.9, -3.5], "optB88-vdW": [-8.8, -4.5, -1.5], "RPBE": [-0.8, 2.1, 4.2], "range": [10.9, 9.0, 7.7], "range_without_RPBE": [2.9, 2.4, 2.0]}}, "from_the_gas": {"about": "Of an ideal gas that is trapped at every collision, and then either leaves or takes this step, on 15 sites a nm².", "collisions_per_site_and_s_at_10_Pa": [5400.0, 4900.0, 4500.0], "log10_chance_per_collision": {"rev-vdW-DF2": [0.0, -0.2, -0.6], "r²SCAN+rVV10": [0.0, 0.0, 0.0], "optB88-vdW": [0.0, -0.1, -0.3], "RPBE": [-13.5, -11.9, -10.8], "range": [13.5, 11.9, 10.8], "range_without_RPBE": [0.0, 0.2, 0.6]}}}, "in_rev-vdW-DF2": {"apart": {"Rh(CH2CHCH2)3*": "C to 1 Si (×2)", "Rh(CH2CHCH2)2(CH2CCH2)*": "Rh to 2 Rh and 1 Si; C to 1 Si (×4); C to 1 Rh (×2)", "H*": "H to 1 Si"}, "along_the_path": {"before": {"eV_against_the_top_on_the_structures_mesh": -0.83, "parting_C5–H6_Å": 1.1, "bonded": "C to 1 Si (×2)"}, "top": {"eV_against_the_top_on_the_structures_mesh": 0.0, "parting_C5–H6_Å": 1.71, "bonded": "C to 1 Si (×2); H to 1 Rh"}, "after": {"eV_against_the_top_on_the_structures_mesh": -0.22, "parting_C5–H6_Å": 2.53, "bonded": "C to 1 Si (×2); H to 1 Rh"}}, "at_the_top": {"bonds_to_the_slab_Å": {"C2–Si(s)": [1.96], "H6–Rh(s)": [1.71], "C7–Si(s)": [1.97]}, "own_bonds_Å": {"Rh1–C5": 2.0, "C2–C5": 1.49, "C5–C7": 1.48, "Rh1–C10": 2.28, "Rh1–C13": 2.14, "C10–C13": 1.4, "Rh1–C15": 2.14, "C13–C15": 1.43, "Rh1–C18": 2.16, "Rh1–C21": 2.15, "C18–C21": 1.42, "Rh1–C23": 2.23, "C21–C23": 1.41}, "bader_charge_e": -0.94, "bader_charges_e": {"Rh1": 0.52, "C2": -0.57, "C5": -0.12, "C7": -0.54, "C10": -0.13, "C13": -0.09, "C15": -0.11, "C18": -0.08, "C21": -0.07, "C23": -0.14}, "work_function_eV": {"clean": 4.84, "with_it": 3.95}, "d_band_centre_of_the_bonded_atoms_when_clean_eV": -2.06, "largest_move_of_a_slab_atom_Å": 0.25, "wavenumbers_cm-1": "603i 28 39 42 76 78 101 131 139 144 168 235 268 290 327 363 378 400 418 432 496 508 519 538 665 692 716 721 762 768 781 821 836 867 891 900 902 924 946 948 957 989 993 1001 1003 1021 1131 1168 1172 1187 1201 1210 1212 1360 1369 1377 1381 1440 1454 1479 1481 2841 2921 2927 2936 3000 3025 3028 3034 3039 3056 3085 3122 3125 3129", "structure_Å": "Rh1 0.00 0.00 3.79; C2 -2.14 -0.23 2.14; H3 -3.12 0.06 2.55; H4 -1.84 -1.19 2.61; C5 -1.10 0.82 2.34; H6 -0.25 0.49 0.90; C7 -1.37 2.25 2.11; H8 -2.41 2.54 2.33; H9 -0.68 2.91 2.66; C10 1.19 -1.94 3.64; H11 0.66 -2.89 3.52; H12 1.84 -1.86 4.52; C13 1.36 -1.08 2.55; H14 0.89 -1.35 1.59; C15 1.84 0.25 2.73; H16 2.59 0.46 3.50; H17 1.84 0.93 1.88; C18 -0.04 1.77 5.03; H19 -0.29 2.74 4.61; H20 0.93 1.73 5.54; C21 -1.08 0.89 5.42; H22 -2.12 1.14 5.18; C23 -0.75 -0.41 5.85; H24 0.18 -0.58 6.40; H25 -1.53 -1.16 5.99; Si(s) -2.35 -0.61 0.23; Rh(s) -0.36 0.50 -0.80; Si(s) -1.05 2.64 0.21"}}, "notes": ["Rh(CH2CHCH2)3* is taken as it lands from the gas, with no full bond from its Rh to the slab. A form with one may be much lower, and may be the one in which it lands on another face."], "run_times": ["a search for a fragment's poses with the learned potential PET-MAD (121 atoms): 982 s on 16 vCPUs (AMD EPYC).", "a search for a step's saddles with the learned potential PET-MAD (121 atoms): 700 s on 16 vCPUs (AMD EPYC).", "rev-vdW-DF2 search for a saddle and its ends in our DFT code, with the learned potential PET-MAD choosing the steps, 2 runs (121 atoms): 1,387 to 1,883 s each on 16 vCPUs (AMD EPYC).", "rev-vdW-DF2 relaxation of a slab in our DFT code (96 atoms): 34 s on 16 vCPUs (AMD EPYC).", "rev-vdW-DF2 single point on a slab in our DFT code, with a search for lower electronic states, 3 runs (96 to 121 atoms): 38 to 483 s each on 16 vCPUs (AMD EPYC).", "r²SCAN+rVV10 single point on a slab in our DFT code, with a search for lower electronic states, 2 runs (96 to 121 atoms): 191 to 712 s each on 16 vCPUs (AMD EPYC, Intel Xeon).", "optB88-vdW single point on a slab in our DFT code, with a search for lower electronic states, 2 runs (96 to 121 atoms): 39 to 78 s each on 16 vCPUs (AMD EPYC).", "RPBE single point on a slab in our DFT code, with a search for lower electronic states, 2 runs (96 to 121 atoms): 37 to 48 s each on 16 vCPUs (AMD EPYC).", "searches for saddles and their ends with a learned potential, and not DFT (121 atoms): 19 s on one shared H100.", "rev-vdW-DF2 force constants of an adsorbate by finite differences in our DFT code, 5 runs (121 atoms): 744 to 1,318 s each on 16 vCPUs (AMD EPYC, Intel Xeon)."]}